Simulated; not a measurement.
{"material": "amorphous Al₇₇Hf₁₅Zr₈ oxide", "family": "amorphous high-κ oxides", "design": {"base": "Al", "second": "Zr", "second_percent": 8, "third": "Hf", "third_percent": 15, "fourth": null, "fourth_percent": 0, "nitrogen": 0}, "nominal_atomic_percent": {"Al": 29.45, "Hf": 5.74, "O": 61.76, "Zr": 3.06}, "method": "One cell of this glass, which learned potentials quenched from the melt and DFT then relaxed. One cell's values scatter about the glass's. Springs kept the hot anions from pairing. So fast a quench leaves more disorder than a real glass has, and the composition may really crystallise or unmix. VASP then calculated the cells in r²SCAN+rVV10 at one k-point, without spin. A cell counts as relaxed if no force is over 0.15 eV/Å. A learned potential proposes how the ions follow a strain or a field, and directions in which it slides are pinned. That can leave one cell's modulus a fifth too high. The moduli are Voigt's averages, an upper bound. Neighbours are counted within 1.32 times the cation's usual distance to its three nearest anions, and their means are over the cations. The mean bond length averages each kind of bond's median. The formation energy is from the elements' crystals and molecules, whose runs had their own cutoff and k-meshes, with no correction. The electrons' responses are plain r²SCAN's. The spectrum is of independent electrons on a finer mesh, with the empty bands raised by HSE06's shift. Tauc's line is fitted where α is 30,000 to 200,000 per cm, and no gap is given where it ends well below the cells' lowest transitions. The index is at 633 nm, from ε∞ in a finite field, with that spectrum's dispersion.", "check_against_measurements": {"summary": "Against measurements on dense films and bulk glasses of oxides and oxynitrides, this method's mean error, and its root-mean-square error in a change, were: density 1% low and 5% (45 cases); Young's modulus 18% low and 21% (29 cases); index 1% high and 3% (34 cases); dielectric constant κ 3% low and 37% (76 cases); Tauc gap 13% low and 23% (31 cases, and 1 with no value). Over amorphous materials of all sorts, they were 1% high and 2% for 50 bond lengths, and 1% high and 13% for 53 coordination numbers. No formation energy or thermal conductivity was compared.", "properties": {"density": {"bar": "met", "least_change_taken_as_resolved": "12%"}, "Young's modulus": {"bar": "missed, with an error in a change of 21% (23% among films), against a bar of 11% and 64% for predicting no change", "least_change_taken_as_resolved": "26%"}, "refractive index": {"bar": "missed, with an error in a change of 4.1% among films, against a bar of 3.5% and 19% for predicting no change", "least_change_taken_as_resolved": "7%"}, "dielectric constant κ": {"bar": "missed, with an error in a change of 37% (45% among films), against a bar of 15% and 90% for predicting no change", "least_change_taken_as_resolved": "57%"}, "Tauc gap": {"bar": "missed, with an error in a change of 23%, against a bar of 9% and 39% for predicting no change", "least_change_taken_as_resolved": "26%"}, "mean bond length": {"bar": "missed, with an error in a change of 2.7% among films, against a bar of 2% and 22% for predicting no change", "least_change_taken_as_resolved": "4%"}, "mean coordination number": {"bar": "missed, with an error in a change of 13% (15% among films), against a bar of 10% and 69% for predicting no change", "least_change_taken_as_resolved": "17%"}}}, "atoms_in_the_cell": {"Al": 30, "Hf": 6, "O": 63, "Zr": 3}, "density_g_per_cm3": 4.431, "youngs_modulus_gpa": 148.149, "mean_coordination": 4.846, "mean_bond_length_angstrom": 1.89, "formation_energy_ev_per_atom": -3.331, "bulk_modulus_gpa": 120.802, "shear_modulus_gpa": 57.174, "failures": [], "structure_from_the_learned_potential": {"cubic_cell_side_angstrom": 10.602, "positions_angstrom": {"Al": [[9.017, 3.383, 10.539], [8.831, 0.378, 4.074], [6.344, 1.802, 8.908], [8.0, 0.15, 7.169], [2.943, 6.238, 8.557], [7.241, 6.684, 3.317], [0.613, 5.753, 0.032], [7.758, 9.974, 10.188], [5.138, 5.257, 6.415], [8.147, 7.074, 0.091], [7.742, 9.144, 2.251], [10.186, 1.087, 9.319], [2.585, 0.607, 9.305], [4.011, 8.799, 7.263], [6.078, 1.304, 3.167], [2.393, 4.011, 2.195], [5.336, 5.74, 9.665], [9.918, 7.896, 4.487], [6.565, 2.443, 5.73], [3.834, 2.892, 7.364], [6.465, 3.421, 0.784], [0.215, 5.254, 3.219], [8.476, 3.238, 3.092], [9.663, 2.527, 6.362], [3.61, 3.393, 10.052], [0.157, 1.495, 1.889], [0.023, 7.339, 7.672], [3.242, 6.958, 1.052], [4.549, 4.974, 3.458], [3.997, 0.543, 5.3]], "Hf": [[8.67, 5.285, 5.95], [0.975, 3.94, 8.213], [7.232, 7.603, 7.779], [2.132, 2.745, 4.884], [2.975, 1.092, 2.06], [4.852, 9.372, 10.266]], "O": [[5.227, 3.51, 6.318], [3.006, 7.341, 7.075], [3.456, 5.573, 2.114], [5.112, 4.36, 0.104], [4.168, 5.784, 5.03], [6.227, 0.195, 9.6], [7.7, 9.13, 6.724], [0.841, 4.874, 1.609], [8.483, 6.835, 4.6], [6.748, 1.4, 7.26], [9.871, 6.903, 0.109], [0.391, 2.205, 5.324], [4.776, 2.598, 8.864], [8.059, 3.394, 6.244], [2.512, 4.001, 6.791], [9.083, 9.705, 0.846], [5.391, 8.326, 8.309], [8.7, 0.279, 8.855], [5.542, 1.198, 4.908], [7.004, 6.116, 9.742], [1.109, 6.114, 8.362], [6.412, 8.227, 3.515], [2.484, 4.79, 9.691], [9.98, 1.935, 0.3], [4.102, 8.415, 1.476], [1.633, 7.291, 0.466], [2.99, 2.834, 0.954], [0.13, 8.598, 8.823], [7.372, 0.092, 3.101], [7.123, 2.652, 3.978], [8.14, 3.849, 1.433], [4.547, 5.413, 8.091], [6.222, 5.308, 3.184], [1.625, 4.773, 4.206], [6.544, 9.297, 0.839], [9.366, 4.516, 3.889], [9.351, 9.336, 3.711], [10.259, 4.399, 9.823], [0.43, 6.93, 3.564], [8.858, 0.88, 5.796], [7.407, 2.877, 9.868], [0.958, 0.121, 9.683], [2.735, 0.887, 4.114], [1.227, 0.105, 1.683], [3.697, 3.419, 3.452], [7.977, 7.306, 1.836], [9.036, 6.602, 7.476], [10.275, 2.269, 8.045], [0.374, 7.671, 5.956], [7.969, 8.375, 9.48], [3.574, 0.273, 0.186], [10.341, 4.389, 6.654], [2.868, 7.888, 3.883], [4.276, 9.444, 5.633], [1.38, 2.529, 2.72], [5.784, 2.152, 1.668], [6.73, 5.973, 6.517], [3.468, 9.933, 8.486], [2.391, 2.361, 8.907], [4.023, 6.944, 10.014], [3.215, 1.581, 6.43], [9.436, 1.704, 3.015], [4.658, 0.09, 2.789]], "Zr": [[4.564, 8.843, 3.467], [2.133, 6.65, 5.102], [0.279, 8.879, 0.105]]}}, "structure_relaxed_by_dft": {"cubic_cell_side_angstrom": 10.582, "positions_angstrom": {"Al": [[8.994, 3.389, 10.51], [8.813, 0.384, 4.066], [6.33, 1.796, 8.89], [7.984, 0.144, 7.148], [2.934, 6.228, 8.55], [7.245, 6.663, 3.313], [0.617, 5.754, 0.013], [7.743, 9.956, 10.173], [5.118, 5.244, 6.406], [8.14, 7.07, 0.089], [7.739, 9.129, 2.25], [10.16, 1.083, 9.297], [2.585, 0.611, 9.289], [4.001, 8.774, 7.257], [6.058, 1.296, 3.166], [2.373, 4.003, 2.194], [5.335, 5.731, 9.639], [9.904, 7.894, 4.493], [6.547, 2.429, 5.721], [3.824, 2.889, 7.349], [6.448, 3.413, 0.782], [0.202, 5.252, 3.204], [8.452, 3.234, 3.087], [9.64, 2.533, 6.347], [3.605, 3.394, 10.035], [0.146, 1.479, 1.875], [0.027, 7.338, 7.67], [3.244, 6.949, 1.059], [4.544, 4.947, 3.446], [3.976, 0.529, 5.287]], "Hf": [[8.652, 5.276, 5.95], [0.973, 3.932, 8.199], [7.23, 7.589, 7.758], [2.125, 2.733, 4.876], [2.98, 1.099, 2.052], [4.844, 9.344, 10.249]], "O": [[5.213, 3.5, 6.303], [2.999, 7.316, 7.067], [3.454, 5.556, 2.111], [5.103, 4.355, 0.105], [4.155, 5.76, 5.014], [6.211, 0.199, 9.595], [7.698, 9.108, 6.685], [0.835, 4.871, 1.597], [8.477, 6.826, 4.603], [6.726, 1.386, 7.244], [9.863, 6.907, 0.11], [0.38, 2.204, 5.309], [4.764, 2.59, 8.85], [8.036, 3.387, 6.241], [2.505, 4.001, 6.765], [9.07, 9.7, 0.848], [5.385, 8.303, 8.291], [8.675, 0.275, 8.832], [5.517, 1.191, 4.901], [7.003, 6.103, 9.719], [1.102, 6.11, 8.37], [6.416, 8.202, 3.519], [2.472, 4.782, 9.678], [9.956, 1.941, 0.292], [4.111, 8.4, 1.472], [1.645, 7.28, 0.455], [2.981, 2.834, 0.949], [0.141, 8.606, 8.807], [7.356, 0.091, 3.097], [7.106, 2.641, 3.975], [8.118, 3.845, 1.429], [4.527, 5.387, 8.081], [6.219, 5.289, 3.181], [1.619, 4.755, 4.175], [6.541, 9.256, 0.837], [9.338, 4.512, 3.883], [9.337, 9.323, 3.701], [10.231, 4.403, 9.795], [0.43, 6.92, 3.568], [8.835, 0.888, 5.784], [7.389, 2.876, 9.844], [0.96, 0.138, 9.665], [2.713, 0.87, 4.106], [1.222, 0.093, 1.675], [3.685, 3.394, 3.441], [7.979, 7.288, 1.839], [9.025, 6.587, 7.479], [10.253, 2.271, 8.031], [0.378, 7.66, 5.954], [7.961, 8.366, 9.453], [3.567, 0.271, 0.19], [10.326, 4.391, 6.635], [2.868, 7.866, 3.86], [4.262, 9.418, 5.632], [1.367, 2.517, 2.708], [5.768, 2.14, 1.662], [6.707, 5.965, 6.502], [3.459, 9.905, 8.481], [2.383, 2.365, 8.887], [4.021, 6.929, 9.996], [3.205, 1.574, 6.419], [9.41, 1.705, 3.0], [4.649, 0.086, 2.787]], "Zr": [[4.57, 8.821, 3.466], [2.125, 6.632, 5.084], [0.3, 8.878, 0.119]]}}, "run_times": ["melt and quench on the learned potential PET-MAD-S 1.6 (with VASP's single points, to correct its pressure), 6 runs (102 atoms): 6,237 to 6,448 s each on 4 vCPUs (AMD EPYC).", "r²SCAN+rVV10 relaxation in VASP, 6 runs (102 atoms): 287 to 379 s each on 16 vCPUs (AMD EPYC).", "r²SCAN response to a field in VASP, 4 runs (102 atoms): 885 to 1,290 s each on 16 vCPUs (AMD EPYC).", "r²SCAN+rVV10 force constants in VASP, 4 runs (102 atoms): 597 to 970 s each on 16 vCPUs (AMD EPYC, Intel Xeon).", "r²SCAN+rVV10 elastic constants in VASP, 6 runs (102 atoms): 370 to 1,185 s each on 16 vCPUs (AMD EPYC).", "HSE06 levels in VASP, 4 runs (102 atoms): 112 to 199 s each on 16 vCPUs (AMD EPYC, Intel Xeon).", "r²SCAN optical spectrum in VASP, 4 runs (102 atoms): 385 to 806 s each on 16 vCPUs (AMD EPYC)."]}